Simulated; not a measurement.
{"formula": "SbO(PO4)", "space_group": "C2/c", "property": "infrared spectrum", "method": {"name": "r²SCAN, from the harmonic vibrations at Γ and the Born charges", "program": "dft", "known_error": "In our tests of r²SCAN on 200 measured infrared and Raman lines of 41 crystals, half of the frequencies were within 1.6% and nine in ten within 7%, soft ones worst, but no intensity was compared with a measurement."}, "notes": ["By symmetry, the optical modes are 8Ag + 10Bg, seen in Raman spectra alone; and 10Au + 11Bu, seen in infrared spectra alone.", "The lines are at their harmonic, transverse frequencies. Stability away from Γ wasn't calculated. Only some are described one by one, mostly the strongest. Intensities are areas, averaged over directions and for a mole of the formula as it's written. A relative one has the largest as 100, and is null where symmetry forbids the line. Brackets give the direction of the field that is absorbed. Only the main shares of the kinetic energy are given. A line with no motion named may still stretch bonds.", "The values leave out spin–orbit coupling.", "The remaining notes are on the crystal's structure and ground state.", "The gap in r²SCAN is typically 20 to 30% too narrow, by our tests."], "caution": "The crystal's structure or ground state is in some doubt; see the notes after the results.", "structure": {"cell": {"a": 6.793, "b": 8.09, "c": 7.059, "beta": 115.98}, "sites": [["Sb", "4a", 0, 0, 0], ["P", "4e", 0, 0.3322, 0.25], ["O", "4e", 0, 0.9097, 0.25], ["O", "8f", 0.0904, 0.2233, 0.1272], ["O", "8f", 0.1837, 0.4424, 0.4034]], "relaxed_in": "r²SCAN", "starting_structure": "a measured one from the Crystallography Open Database"}, "values": {"infrared_active_lines": 21, "strongest_line_cm-1": 1055, "its_intensity_km_per_mol": 1563, "total_intensity_km_per_mol": 5767, "highest_polar_longitudinal_frequency_cm-1": 1201, "lines": [{"frequency_cm-1": 59, "symmetry": "Bg", "relative_intensity": null, "raman_active": true, "kinetic_energy": "O 91%", "motion": "turns PO₄ groups"}, {"frequency_cm-1": 282, "symmetry": "Bu (⊥ b)", "relative_intensity": 15, "raman_active": false, "kinetic_energy": "O 88%"}, {"frequency_cm-1": 303, "symmetry": "Bu (⊥ b)", "relative_intensity": 16, "raman_active": false, "kinetic_energy": "O 58%, Sb 27%"}, {"frequency_cm-1": 484, "symmetry": "Au (∥ b)", "relative_intensity": 12, "raman_active": false, "kinetic_energy": "O 60%, Sb 40%", "motion": "stretches Sb–O"}, {"frequency_cm-1": 832, "symmetry": "Bu (⊥ b)", "relative_intensity": 42, "raman_active": false, "kinetic_energy": "O 91%", "motion": "stretches Sb–O"}, {"frequency_cm-1": 1018, "symmetry": "Au (∥ b)", "relative_intensity": 43, "raman_active": false, "kinetic_energy": "O 83%, P 16%", "motion": "stretches P–O"}, {"frequency_cm-1": 1028, "symmetry": "Bu (⊥ b)", "relative_intensity": 42, "raman_active": false, "kinetic_energy": "O 64%, P 36%", "motion": "stretches P–O antisymmetrically"}, {"frequency_cm-1": 1055, "symmetry": "Bu (⊥ b)", "relative_intensity": 100, "raman_active": false, "kinetic_energy": "O 63%, P 37%", "motion": "stretches P–O antisymmetrically"}, {"frequency_cm-1": 1066, "symmetry": "Au (∥ b)", "relative_intensity": 43, "raman_active": false, "kinetic_energy": "O 76%, P 24%", "motion": "stretches P–O"}, {"frequency_cm-1": 1117, "symmetry": "Bg", "relative_intensity": null, "raman_active": true, "kinetic_energy": "O 67%, P 33%", "motion": "stretches P–O antisymmetrically"}], "all_absorbing_lines_cm-1": [127, 138, 207, 211, 243, 267, 282, 303, 346, 363, 395, 484, 542, 550, 586, 642, 832, 1018, 1028, 1055, 1066], "their_relative_intensities": [0, 0, 2, 10, 7, 5, 15, 16, 7, 10, 0, 12, 4, 3, 0, 7, 42, 43, 42, 100, 43]}, "ground_state": {"method": "r²SCAN", "program": "dft", "energy_above_hull_meV_per_atom": 0, "magnetic_order": "none"}, "notes_on_the_results": {"notes": ["The Born charges, as means over directions and each element's atoms, are 5.00 for Sb, 3.84 for P and −1.77 for O.", "The remaining notes are on the crystal's structure and ground state.", "Learned potentials relaxed some other structures of this formula and put them higher, and DFT didn't calculate them, so one may still be lower."]}, "run_times": {"this_property": ["r²SCAN DFPT Γ-point phonons, permittivity and Born charges with their ground state (14 atoms, 63 k-points, 192-point k-mesh for the field's response in a reduced basis): 7.0 min on 16 vCPUs (AMD EPYC)."]}}